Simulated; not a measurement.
{"formula": "LiFeO2", "space_group": "Pna2_1", "property": "effective masses", "method": {"name": "r²SCAN+U without spin–orbit coupling or phonons, as the bare bands' conductivity masses, averaged over each edge's carriers at 300 K", "program": "The DFT code and BoltzTraP2 26.3.1"}, "notes": ["A carrier's mass is the harmonic mean over directions.", "The distance to the next band is the least at one k-point, among the states within 0.1 eV of the edge.", "The moments are held in their order, which a real crystal may have lost at 300 K. Another order, even of nearly the same energy, can halve or double a heavy mass.", "Values are capped at 50 mₑ. A heavier mass is only rough, and the interpolation's noise can make it far too light.", "These masses can depend strongly on the U, and with the same U two codes differed by a quarter in one of our tests. Real carriers in such a crystal may hop as small polarons, which are left out.", "Coordinates of k are in the reciprocal axes of the conventional cell.", "The remaining notes are on the crystal's structure and ground state.", "In our tests on oxides, the gap in r²SCAN with a U missed measured ones by 0.5 eV on average, and was about as often too wide as too narrow.", "r²SCAN+U can choose the wrong magnetic order, or give one to a crystal that really has none."], "caution": "Some of these results are doubtful; see the notes after them.", "values": {"electron_mass_mₑ": 22, "electron_masses_by_direction_mₑ": {"along c": 14, "along b": 19, "along a": "over 50"}, "electron_density_of_states_mass_mₑ": 17, "effective_density_of_conduction_states_at_300_K_per_cm3": 1.8e+21, "conduction_bottom_at": "zone-boundary point k = (0.5, 0.5, 0.5)", "distance_to_the_next_conduction_band_of_its_spin_eV": 0.0, "hole_mass_mₑ": 3.7, "hole_masses_by_direction_mₑ": {"along b": 3.4, "along c": 3.8, "along a": 4.2}, "hole_density_of_states_mass_mₑ": 4.0, "effective_density_of_valence_states_at_300_K_per_cm3": 2e+20, "valence_top_at": "zone-boundary point k = (0.5, 0, 0)", "distance_to_the_next_valence_band_of_its_spin_eV": 0.01}, "structure": {"cell": {"a": 5.484, "b": 6.37, "c": 5.055}, "sites": [["Li", "4a", 0.0821, 0.1245, 0], ["Fe", "4a", 0.0854, 0.6262, 0.004], ["O", "4a", 0.0735, 0.6146, 0.3754], ["O", "4a", 0.0892, 0.1354, 0.3936]], "relaxed_in": "r²SCAN+U (U = 2.5 eV on Fe)", "starting_structure": "a calculated one from the Materials Cloud three-dimensional crystals database, as copied in the data set Massive Atomic Diversity"}, "ground_state": {"method": "r²SCAN+U", "program": "dft", "energy_above_hull_meV_per_atom": 12, "magnetic_order": "antiferromagnetic"}, "notes_on_the_results": {"notes": ["Electrons, whose edge lies at the zone-boundary point k = (0.5, 0.5, 0.5): 14.1 mₑ along c, 19.1 along b and 74 along a, with a harmonic mean of 21.9. Their density-of-states mass, with all bands and valleys, is 17.1 mₑ. At the edge's own wavevector, the next band of its spin lies 0.15 eV higher. Among the states within 0.1 eV of the edge, that vertical distance falls to zero.", "The remaining notes are on the crystal's structure and ground state.", "The crystal lies 12 meV per atom above another structure of this formula, one from the Materials Project in space group I4_1/amd."], "on_the_method": {"known_error": "We have no test on magnets or on bands as narrow as its electrons' and holes', whose masses depend strongly on the functional and the U, and whose real carriers often hop as small polarons."}}, "run_times": {"this_property": ["r²SCAN+U single point with band energies, 6 runs (16 atoms, 240 k-points, spin-polarised): from 19 s (bands at 1 k-point) to 57 s (bands at 320 k-points) on 16 vCPUs (AMD EPYC), summing to 4.2 min.", "BoltzTraP2, band interpolation and Boltzmann transport (16 atoms, 28 bands, 610 irreducible k-points): 21 s on 4 vCPUs (Intel Xeon).", "Together these used 68 vCPU-minutes."]}}